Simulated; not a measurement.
{"property": "how strain changes a point defect's energies", "host": "fluorite-type NiSi2", "formula": "NiSi2", "defect": "Ir on a site of Ni", "symbol": "Ir_Ni", "method": "Plane-wave PAW DFT, in a supercell of 96 sites with 6×6×6 k-points, Methfessel–Paxton smearing of 0.2 eV and the defect's own symmetry, at 0 K and without vibrations, dispersion or spin–orbit coupling. It started on that site and was rattled and relaxed, and no other site was searched. PBEsol relaxed the atoms to 0.005 eV/Å without strain, and to 0.01 at each strain of the series. r²SCAN and RPBE each moved the atoms again, without strain. Each method has its own lattice and elastic constants, and its cutoff's middle is 390 eV in PBEsol, 570 eV in r²SCAN and 390 eV in RPBE. Each relaxed cell was searched for lower electronic states of that symmetry. A strained one starts from the unstrained structure and magnetic order, so another form may come lower under strain. Dipoles come from the stress less the perfect supercell's, averaged over the defect's own symmetry.", "known_error": "On about 4×4×4 k-points the main method (PBEsol, or RPBE in Fe, Co and Ni) missed 63 measured volumes of solutes and vacancies in elemental metals by just over 25% of their mean size on average, with every clear sign right, which narrowly fails a mark that was set beforehand. It was worst in iron and for both vacancies that were checked, whose contractions came out about twice the measured ones. No compound was checked. The series' departures from straight lines depend on the k-mesh, and are unsure.", "definitions": "Strain and stress are positive in tension. The conventional cell's a lies along x and its b in the plane of x and y, and tensors are listed as xx, yy, zz, yz, xz and xy. The elastic dipole is minus the formation energy's slope in the strain, with the atoms' chemical potentials fixed. The relaxation volume is that energy's slope in the pressure, where 1 Å³ is 6.24 meV/GPa. It's the crystal's change of volume at a fixed number of sites. An atom's listed neighbours are only its nearest, and may leave out bonds that are over about a tenth longer. Under biaxial strain the crystal is a film on the named plane with a free face, and under uniaxial stress a bar along the named direction with free sides, both by linear elasticity.", "notes": [], "host_crystal": {"space_group": "Fm-3m", "a_b_c_Å": {"PBEsol": [5.39, 5.39, 5.39], "r²SCAN": [5.386, 5.386, 5.386], "RPBE": [5.479, 5.479, 5.479]}, "volume_per_atom_Å3": {"PBEsol": 13.05, "r²SCAN": 13.02, "RPBE": 13.7}, "bulk_modulus_GPa": {"PBEsol": 160, "r²SCAN": 162, "RPBE": 138}, "elastic_constants_in_PBEsol_GPa": {"C11": 198, "C12": 141, "C44": 81}}, "structure_in_PBEsol": {"point_group_within_0.04_Å": "m-3m", "in_words": "One Ir has 8 Si at 2.43 Å, and lies on a site of Ni, which in the perfect crystal has 8 neighbours at a mean 2.33 Å.", "nearest_atoms_Å": ["Ir 0.00 0.00 0.00", "Si 1.40 1.40 1.40", "Si -1.40 1.40 -1.40", "Si -1.40 -1.40 1.40", "Si -1.40 -1.40 -1.40", "Si 1.40 1.40 -1.40", "Si 1.40 -1.40 1.40", "Si 1.40 -1.40 -1.40", "Si -1.40 1.40 1.40"]}, "Bader_charges_and_volumes_in_PBEsol": "Ir -2.17 e and 22.4 Å³; the perfect host's Ni -0.98 e and 13.4 Å³; the perfect host's Si +0.49 e and 12.9 Å³", "elastic_dipole_eV": {"PBEsol": [5.7, 5.7, 5.7, 0.0, 0.0, 0.0], "r²SCAN": [6.0, 6.0, 6.0, 0.0, 0.0, 0.0], "RPBE": [4.6, 4.6, 4.6, 0.0, 0.0, 0.0]}, "relaxation_volume_Å3": {"PBEsol": 5.7, "r²SCAN": 6.0, "RPBE": 5.4}, "slopes_of_the_formation_energy": {"meV_per_%_of_biaxial_strain": {"(0 0 1)": {"PBEsol": -32, "r²SCAN": -37, "RPBE": -27}}, "meV_per_%_of_strain_under_uniaxial_stress": {"[1 0 0]": {"PBEsol": -9, "r²SCAN": -11, "RPBE": -8}}}, "agreement_of_the_methods": "Each of the defect's volumes and slopes has 3 methods. Of the 3 that aren't close to zero, they agree on every sign, and their range is a median 27% of the largest size.", "series_in_PBEsol": {"hydrostatic_pressure": {"volume_change_%": [-1.5, 0.0, 1.5], "pressure_GPa": [2.49, 0.0, -2.32], "defect": {"change_in_formation_energy_meV": [88, 0, -82], "mean_distance_from_Ir_to_its_8_nearest_Si_Å": [2.417, 2.427, 2.437]}}, "biaxial_strain_on_(0 0 1)": {"strain_%": [-2.0, -1.0, 0.0, 1.0, 2.0], "stress_GPa": [-3.0, -1.44, 0.0, 1.37, 2.76], "volume_change_per_unit_strain": 0.57, "defect": {"change_in_formation_energy_meV": [74, 35, 0, -31, -63], "mean_distance_from_Ir_to_its_8_nearest_Si_Å": [2.418, 2.424, 2.427, 2.431, 2.435]}}, "uniaxial_stress_along_[1 0 0]": {"strain_%": [-1.0, 0.0, 1.0], "stress_GPa": [-0.8, 0.0, 0.81], "volume_change_per_unit_strain": 0.17, "defect": {"change_in_formation_energy_meV": [10, 0, -9], "mean_distance_from_Ir_to_its_8_nearest_Si_Å": [2.426, 2.427, 2.428]}}}, "run_times": ["PBEsol relaxation, in the DFT code (96 atoms): 24 s on 16 vCPUs (AMD EPYC).", "PBEsol relaxation and search for lower states of the perfect supercell, in the DFT code (96 atoms): 55 s on 16 vCPUs (AMD EPYC).", "PBEsol relaxation and search for lower states, in the DFT code (96 atoms): 177 s on 16 vCPUs (Intel Xeon).", "PBEsol relaxations and searches for lower states under strain of the perfect supercell, in the DFT code, 3 runs (96 atoms): 97 to 246 s each on 16 vCPUs (AMD EPYC).", "PBEsol relaxations and searches for lower states under strain, in the DFT code, 3 runs (96 atoms): 363 to 613 s each on 16 vCPUs (AMD EPYC, Intel Xeon).", "r²SCAN relaxation and search for lower states of the perfect supercell, in the DFT code (96 atoms): 91 s on 16 vCPUs (AMD EPYC).", "r²SCAN relaxation and search for lower states, in the DFT code (96 atoms): 268 s on 16 vCPUs (Intel Xeon).", "RPBE relaxation and search for lower states of the perfect supercell, in the DFT code (96 atoms): 55 s on 16 vCPUs (AMD EPYC).", "RPBE relaxation and search for lower states, in the DFT code (96 atoms): 167 s on 16 vCPUs (Intel Xeon)."]}